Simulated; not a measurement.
{"formula": "Cs2TlAgBr6", "space_group": "Fm-3m", "property": "a calculation that gave no result", "of": "the paramagnet's gap, local moment and mass enhancement, from its frontier d bands alone", "method": {"name": "DMFT on the frontier bands, starting from the crystal as relaxed in r²SCAN+rVV10", "program": "Quantum ESPRESSO 7.5", "settings": {"bands": "r2scan", "kelvin": 600}, "in_general": "Dynamical mean-field theory, by quantum Monte Carlo without magnetic order, on only the r²SCAN d bands at the Fermi level, which must stand apart. U and J come from the constrained RPA, raised by 15% (PBEsol's by 30%) where only some d orbitals count. Only density–density terms are kept. Correlations between atoms, spin–orbit coupling and other bands, which may narrow a gap, are left out. Quantum ESPRESSO gives the bands, our DFT code U and J, w2dynamics the impurity's solution, and TRIQS the lattice sums. Our own scripts choose the bands, run the loop, fit the self-energy, and derive gaps, masses and γ."}, "notes": ["Its times may leave out other runs that it had begun."], "structure": {"cell": {"a": 11.046}, "sites": [["Cs", "8c", 0.25, 0.25, 0.25], ["Tl", "4a", 0, 0, 0], ["Ag", "4b", 0.5, 0.5, 0.5], ["Br", "24e", 0.2521, 0, 0]], "relaxed_in": "r²SCAN+rVV10", "starting_structure": "a calculated one from the Materials Project"}, "notes_on_the_results": {"notes": ["In r²SCAN without spin, each d shell that this method considers has few states near the Fermi level on one side of it, so none counts as open."]}, "run_times": {"this_calculation": ["Quantum ESPRESSO, r²SCAN ground state and orbital-projected bands (10 atoms): 7.2 min on 16 vCPUs (Intel Xeon)."]}}